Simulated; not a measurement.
{"material": "amorphous Zr₅₁La₂₆Ti₁₂Si₁₁ oxide", "nominal_atomic_percent": {"La": 9.06, "O": 65.16, "Si": 3.83, "Ti": 4.18, "Zr": 17.77}, "how_its_cells_were_made": "The learned potential PET-MAD-S 1.6 cooled 6 melts of about 101 atoms (starting temperature 3600 to 4300 K) at 79 to 96 K/ps, with its pressure corrected to DFT's, to 45% of their starting temperature, and then to 300 K in a few ps. VASP, in r²SCAN+rVV10 without spin, then relaxed each glass's atoms and volume at 0 K. Springs kept the hot anions from pairing. So fast a quench leaves more disorder than a real glass has, and the composition may really crystallise or unmix.", "cell": "Number 1 of 6. One cell's values scatter about the glass's.", "atoms_in_the_cell": {"La": 10, "O": 67, "Si": 4, "Ti": 4, "Zr": 18}, "structure": {"method": "A learned potential's quench, last relaxed in r²SCAN+rVV10 by our DFT code.", "cubic_cell_side_angstrom": 11.241, "positions_angstrom": {"La": [[8.25, 4.23, 10.16], [4.45, 4.02, 9.97], [8.86, 7.22, 5.1], [6.95, 1.65, 1.77], [6.55, 7.69, 9.8], [10.12, 3.49, 7.01], [1.25, 1.44, 4.44], [5.29, 9.21, 6.0], [10.02, 3.81, 2.82], [3.31, 4.42, 2.91]], "O": [[8.04, 8.51, 0.33], [7.86, 5.17, 2.67], [7.19, 0.38, 5.65], [10.62, 8.7, 4.17], [9.1, 2.7, 0.93], [2.75, 8.73, 10.51], [5.35, 8.51, 0.5], [9.93, 5.48, 0.31], [6.31, 3.6, 0.43], [1.54, 7.41, 4.64], [0.96, 9.59, 2.36], [0.9, 4.92, 6.79], [0.75, 1.9, 0.22], [5.18, 0.88, 10.04], [3.27, 9.74, 1.48], [3.02, 7.18, 2.77], [10.84, 7.94, 10.02], [3.22, 3.23, 0.71], [1.43, 6.8, 0.86], [9.5, 10.98, 4.47], [2.8, 3.31, 5.02], [5.74, 9.51, 3.62], [8.95, 4.73, 5.25], [8.23, 10.77, 2.03], [5.15, 1.14, 3.86], [3.97, 4.95, 7.52], [6.98, 0.23, 8.28], [1.35, 4.33, 10.56], [4.01, 6.53, 10.1], [4.6, 5.71, 1.28], [1.46, 6.61, 8.7], [1.8, 11.1, 8.46], [7.59, 8.89, 6.33], [10.38, 5.47, 8.63], [4.26, 7.11, 5.18], [4.45, 9.78, 8.95], [0.91, 2.21, 6.99], [7.86, 7.9, 2.99], [0.99, 10.93, 5.81], [5.54, 11.01, 1.41], [7.79, 0.98, 10.71], [3.34, 2.53, 8.44], [10.39, 2.46, 4.77], [5.6, 4.02, 3.08], [6.63, 2.8, 9.11], [6.08, 3.12, 5.92], [10.86, 7.22, 6.65], [10.41, 9.78, 7.08], [9.42, 1.13, 6.86], [8.27, 9.08, 9.04], [11.21, 0.75, 2.61], [1.11, 3.79, 2.05], [6.55, 5.53, 8.64], [10.68, 10.79, 0.46], [10.24, 8.35, 1.46], [6.61, 5.94, 5.68], [3.23, 9.41, 4.38], [2.79, 0.26, 10.8], [7.96, 2.44, 3.81], [7.26, 6.06, 0.28], [4.42, 0.41, 6.58], [5.08, 7.56, 7.76], [9.86, 2.7, 9.34], [2.35, 8.62, 7.02], [10.35, 6.23, 2.99], [2.65, 0.84, 2.61], [10.03, 11.13, 9.26]], "Si": [[0.28, 6.17, 7.67], [6.71, 1.23, 9.5], [3.11, 7.76, 4.31], [1.59, 3.28, 0.54]], "Ti": [[5.51, 5.87, 7.17], [5.68, 1.37, 5.57], [8.89, 1.23, 5.03], [6.26, 5.01, 1.54]], "Zr": [[0.3, 6.1, 10.54], [2.48, 3.64, 6.91], [4.33, 10.33, 11.02], [3.16, 7.95, 8.71], [1.5, 11.21, 1.17], [6.85, 9.32, 1.94], [0.11, 0.32, 7.63], [8.85, 6.83, 1.53], [10.18, 10.25, 2.68], [7.07, 4.26, 4.58], [9.7, 9.35, 10.54], [4.16, 10.72, 3.04], [0.62, 7.61, 2.67], [3.61, 0.51, 8.49], [0.68, 8.94, 5.9], [8.44, 10.35, 7.44], [3.48, 7.46, 0.68], [9.97, 1.41, 10.83]]}}, "density": {"method": "The volume that VASP's r²SCAN+rVV10 gave after the learned potential's quench.", "known_error": "It was 4% from the measured density (root mean square) in 45 oxide glasses and dense films.", "g_per_cm3": 5.15}, "thermal_conductivity": {"method": "Calculated by the harmonic theory of Allen and Feldman, in r²SCAN+rVV10 without spin, by our plane-wave PAW DFT code. That relaxed the cell's atoms again at its volume, to 0.003 eV/Å, and found its force constants by perturbation theory, at 500 eV and Γ. They were interpolated to 4×4×4 wavevectors, with the long-ranged forces of the Born charges. A mode's diffusivity sums its couplings to the others by the heat flux, and we gave that sum's delta function a Gaussian's standard deviation of 1.1 meV, which is four spacings of the lower half of the modes. The modes have Bose–Einstein statistics, and the structure is frozen at every temperature. Anharmonicity, the long free paths of sound waves, any electrons' heat and a film's interfaces are left out.", "known_error": "It usually reads low, and it failed its check on films. For about 55 bulk oxide glasses at room temperature, it gave a median 0.8 of the measured value, and 0.65 to 1.1 for eight in ten. About a quarter of those were measured as diffusivities, which we multiplied by our own heat capacities. For 19 oxide and nitride films the median was 0.8 too, but that range was 0.5 to 1.6, and it predicted the changes between one laboratory's films no better than assuming none. In–Zn and In–Ga–Zn oxides read 0.45 to 0.75, and no oxide of Hf or Zr could be checked. Other temperatures are nearly unchecked, and the cold values can be much lower still, as Si₃N₄'s was at 100 K.", "at_300_k_w_per_m_k": 0.81, "along_x_y_and_z_at_300_k_w_per_m_k": [0.823, 0.786, 0.821], "by_temperature_w_per_m_k": {"100 K": 0.397, "150 K": 0.555, "200 K": 0.67, "250 K": 0.752, "300 K": 0.81, "400 K": 0.882, "500 K": 0.921, "600 K": 0.945}}, "dielectric_response": {"method": "Perturbation theory in r²SCAN+rVV10 by our DFT code, on a shifted 2×2×2 mesh, with the ions' part from the harmonic modes at Γ. One soft mode can dominate that part in a cell.", "known_error": "These weren't themselves checked against measurements. In 356 oxide cells both constants were a median 2% above those of a method in VASP, whose static constant erred by about 25% against measured oxides. That one was 1.6 to 1.8 times too high for five of nine films with much La or Zr, and only 0.4 to 0.6 of the four highest measured constants, those of Nb₂O₅, SrTa₂O₆, LaLuO₃ and a bismuth borate.", "electronic_dielectric_constant": 4.18, "static_dielectric_constant": 18.3, "mean_born_charges_e": {"La": 4.25, "O": -2.44, "Si": 3.4, "Ti": 4.28, "Zr": 5.0}}, "run_times": ["r²SCAN+rVV10 relaxation, perturbation theory with a field and Allen–Feldman sums in our DFT code (103 atoms): 554 s on 16 vCPUs (AMD EPYC)."]}